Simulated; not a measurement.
{"series": "On CoCl₂(10-14), one Co atom takes 2 of an anionic ligand in exchange for the surface's halide", "what_changes": "the ligand", "about": "These values are gathered from the members' own records, and the series may have further members that aren't given here. A pair of members is compared in the methods that have both. The methods disagree on it if two put it in opposite orders, each by more than any stated margin, and it's otherwise too close to tell if one is within that margin. Signs are counted likewise. A percentage is null where the mean size is within the margin. Agreement between methods doesn't show that they're right.", "quantities": [{"quantity": "the energy to take up the last ligand from its acid, in eV", "methods_and_checks": ["A model of a step in thermal atomic layer etching. Materials and reagents are varied systematically, so this pair needn't be a known or workable etch. Each value is the energy of its equation's right side less the left, so a large positive one is a very unfavourable step. What isn't in square brackets is a gas. Each gas is the one written molecule, though some would condense or form dimers, as those of Al and Ga do strongly. Plane-wave PAW DFT, with no zero-point terms. Learned potentials proposed the structures, r²SCAN+rVV10 converged them, and any other method is a single point on those. RPBE has no dispersion term, so can put a state that dispersion binds, as it does a large adsorbed molecule, far too high. This sort missed our check against the temperatures at which chlorosilanes and TiCl₄ begin to etch fluoride powders, which tests only an order. Over 17 cases, the energy of an atom's whole removal from one flat face in r²SCAN+rVV10 put 28 of 38 like pairs (74%) in the measured order, where the mark was 75% and chance gives 50%. Those cases rest on seven slabs, and no other ligand or sort of surface was tested. With two or more ligands on the atom, one search alone can miss a far lower form. "], "members": [{"member": "Br", "note": "[Co with 1 Br] + HBr → [Co with 2 Br] + HCl. HSE06-D3(BJ) is less sure here.", "r²SCAN+rVV10": -0.12, "HSE06-D3(BJ)": -0.17, "rev-vdW-DF2": -0.15, "RPBE": -0.09, "ωB97M-V": -0.12}, {"member": "CH₃", "note": "[Co with 1 CH₃] + CH₄ → [Co with 2 CH₃] + HCl. In r²SCAN+rVV10 another spin of the surface lies within 0.3 eV, which the other methods didn't calculate and may prefer. In the surface with 2 CH₃ on its Co atom and 2 Cl fewer, the gap has all but closed in r²SCAN+rVV10, and the methods can differ much over that. HSE06-D3(BJ) is less sure here. Its own record lists a doubt.", "r²SCAN+rVV10": 1.99, "HSE06-D3(BJ)": 3.04, "rev-vdW-DF2": 0.89, "RPBE": 1.01}, {"member": "C₂H₅", "note": "[Co with 1 C₂H₅] + C₂H₆ → [Co with 2 C₂H₅] + HCl. In r²SCAN+rVV10 another spin of the surface lies within 0.3 eV, which the other methods didn't calculate and may prefer. In the surface with 1 C₂H₅ on its Co atom and 1 Cl fewer, the gap has all but closed in r²SCAN+rVV10, and the methods can differ much over that. In the surface with 2 C₂H₅ on its Co atom and 2 Cl fewer, the gap has all but closed in r²SCAN+rVV10, and the methods can differ much over that. HSE06-D3(BJ) is less sure here. Its own record lists a doubt.", "r²SCAN+rVV10": 1.81, "HSE06-D3(BJ)": 2.1, "rev-vdW-DF2": 1.59, "RPBE": 1.82}, {"member": "H", "note": "[Co with 1 H] + H₂ → [Co with 2 H] + HCl. With 2 H, 1 H lies under the surface, and no way there was calculated. So that state's energy isn't that of binding on top. By DFT, the surface with 2 H on its Co atom and 2 Cl fewer is metastable by about 0.2 eV. HSE06-D3(BJ), RPBE and rev-vdW-DF2 are less sure here. Its own record lists a doubt.", "r²SCAN+rVV10": 1.23, "HSE06-D3(BJ)": 1.9, "rev-vdW-DF2": 0.56, "RPBE": 0.18}, {"member": "HCOO", "note": "[Co with 1 HCOO] + HCOOH → [Co with 2 HCOO] + HCl. With 2 HCOO, a form with a ligand on a neighbouring atom may lie lower. HSE06-D3(BJ) is less sure here.", "r²SCAN+rVV10": 0.32, "HSE06-D3(BJ)": 0.44, "rev-vdW-DF2": 0.45, "RPBE": 0.62, "ωB97M-V": 0.28}, {"member": "I", "note": "[Co with 1 I] + HI → [Co with 2 I] + HCl. HSE06-D3(BJ) is less sure here.", "r²SCAN+rVV10": -0.12, "HSE06-D3(BJ)": -0.23, "rev-vdW-DF2": -0.25, "RPBE": -0.05, "ωB97M-V": -0.09}, {"member": "Me₂amd", "note": "[Co with 1 Me₂amd] + H(Me₂amd) → [Co with 2 Me₂amd] + HCl. In r²SCAN+rVV10 another spin of the surface lies within 0.3 eV, which the other methods didn't calculate and may prefer. Me₂amd is N,N'-dimethylacetamidinate. HSE06-D3(BJ), RPBE and rev-vdW-DF2 are less sure here.", "r²SCAN+rVV10": 0.41, "HSE06-D3(BJ)": 0.54, "rev-vdW-DF2": 0.35, "RPBE": 1.3}, {"member": "NMe₂", "note": "[Co with 1 NMe₂] + HNMe₂ → [Co with 2 NMe₂] + HCl. NMe₂ is dimethylamide. HSE06-D3(BJ), RPBE and rev-vdW-DF2 are less sure here.", "r²SCAN+rVV10": 0.84, "HSE06-D3(BJ)": 0.97, "rev-vdW-DF2": 0.65, "RPBE": 1.2}, {"member": "OCH₃", "note": "[Co with 1 OCH₃] + CH₃OH → [Co with 2 OCH₃] + HCl. HSE06-D3(BJ) and ωB97M-V are less sure here.", "r²SCAN+rVV10": 0.4, "HSE06-D3(BJ)": 0.52, "rev-vdW-DF2": 0.29, "RPBE": 0.47, "ωB97M-V": 0.42}, {"member": "OH", "note": "[Co with 1 OH] + H₂O → [Co with 2 OH] + HCl. With 1 OH, 1 OH lies under the surface, and no way there was calculated. So that state's energy isn't that of binding on top. With 2 OH, 1 OH lies under the surface, and no way there was calculated. So that state's energy isn't that of binding on top. HSE06-D3(BJ) is less sure here. Its own record lists a doubt.", "r²SCAN+rVV10": 0.49, "HSE06-D3(BJ)": 0.58, "rev-vdW-DF2": 0.5, "RPBE": 0.39, "ωB97M-V": 0.44}, {"member": "acac", "note": "[Co with 1 acac] + Hacac → [Co with 2 acac] + HCl. acac is acetylacetonate. HSE06-D3(BJ), RPBE and rev-vdW-DF2 are less sure here.", "r²SCAN+rVV10": 0.17, "HSE06-D3(BJ)": 0.35, "rev-vdW-DF2": 0.2, "RPBE": 1.17}, {"member": "dmae", "note": "[Co with 1 dmae] + Hdmae → [Co with 2 dmae] + HCl. With 2 dmae, a form with a ligand on a neighbouring atom may lie lower. dmae is 2-dimethylaminoethoxide. HSE06-D3(BJ) is less sure here.", "r²SCAN+rVV10": -0.28, "HSE06-D3(BJ)": -0.12, "rev-vdW-DF2": -0.24, "RPBE": 0.56, "ωB97M-V": -0.36}, {"member": "hfac", "note": "[Co with 1 hfac] + Hhfac → [Co with 2 hfac] + HCl. hfac is hexafluoroacetylacetonate. HSE06-D3(BJ) is less sure here. Its own record lists a doubt.", "r²SCAN+rVV10": -0.01, "HSE06-D3(BJ)": 0.32, "rev-vdW-DF2": 0.16, "RPBE": 1.09, "ωB97M-V": 0.04}], "agreement": {"margin": 0.03, "all methods but RPBE": {"on_each_member's_sign": {"agree": 12, "disagree": 0, "too_close_to_tell": 1}, "on_each_pair's_order": {"agree": 68, "disagree": 6, "too_close_to_tell": 4}}, "all methods": {"on_each_member's_sign": {"agree": 11, "disagree": 1, "too_close_to_tell": 1}, "on_each_pair's_order": {"agree": 45, "disagree": 30, "too_close_to_tell": 3}}, "HSE06-D3(BJ) against r²SCAN+rVV10": {"on_each_member's_sign": {"agree": 12, "disagree": 0, "too_close_to_tell": 1}, "on_each_pair's_order": {"agree": 73, "disagree": 2, "too_close_to_tell": 3}, "mean_difference": 0.239, "mean_absolute_difference_as_percent_of_the_mean_size": 41.9, "mean_absolute_difference_in_changes_between_members_as_percent_of_their_mean_size": 38.1}, "rev-vdW-DF2 against r²SCAN+rVV10": {"on_each_member's_sign": {"agree": 12, "disagree": 0, "too_close_to_tell": 1}, "on_each_pair's_order": {"agree": 71, "disagree": 4, "too_close_to_tell": 3}, "mean_difference": -0.164, "mean_absolute_difference_as_percent_of_the_mean_size": 35.3, "mean_absolute_difference_in_changes_between_members_as_percent_of_their_mean_size": 42.8}, "ωB97M-V against r²SCAN+rVV10": {"on_each_member's_sign": {"agree": 6, "disagree": 0, "too_close_to_tell": 1}, "on_each_pair's_order": {"agree": 19, "disagree": 0, "too_close_to_tell": 2}, "mean_difference": -0.01, "mean_absolute_difference_as_percent_of_the_mean_size": 15.5, "mean_absolute_difference_in_changes_between_members_as_percent_of_their_mean_size": 16.1}, "RPBE against r²SCAN+rVV10": {"on_each_member's_sign": {"agree": 11, "disagree": 1, "too_close_to_tell": 1}, "on_each_pair's_order": {"agree": 47, "disagree": 28, "too_close_to_tell": 3}, "mean_difference": 0.195, "mean_absolute_difference_as_percent_of_the_mean_size": 83.0, "mean_absolute_difference_in_changes_between_members_as_percent_of_their_mean_size": 94.3}}}, {"quantity": "the energy for the atom to leave with its ligands, in eV", "methods_and_checks": ["A model of a step in thermal atomic layer etching. Materials and reagents are varied systematically, so this pair needn't be a known or workable etch. Each value is the energy of its equation's right side less the left, so a large positive one is a very unfavourable step. What isn't in square brackets is a gas. Each gas is the one written molecule, though some would condense or form dimers, as those of Al and Ga do strongly. Plane-wave PAW DFT, with no zero-point terms. Learned potentials proposed the structures, r²SCAN+rVV10 converged them, and any other method is a single point on those. RPBE has no dispersion term, so can put a state that dispersion binds, as it does a large adsorbed molecule, far too high. This sort missed our check against the temperatures at which chlorosilanes and TiCl₄ begin to etch fluoride powders, which tests only an order. Over 17 cases, the energy of an atom's whole removal from one flat face in r²SCAN+rVV10 put 28 of 38 like pairs (74%) in the measured order, where the mark was 75% and chance gives 50%. Those cases rest on seven slabs, and no other ligand or sort of surface was tested. With two or more ligands on the atom, one search alone can miss a far lower form. "], "members": [{"member": "Br", "note": "[Co with 2 Br] → [vacancy] + CoBr₂. HSE06-D3(BJ) is less sure here.", "r²SCAN+rVV10": 2.83, "HSE06-D3(BJ)": 3.06, "rev-vdW-DF2": 2.15, "RPBE": 0.74, "ωB97M-V": 3.07}, {"member": "CH₃", "note": "[Co with 2 CH₃] → [vacancy] + Co(CH₃)₂. In the surface with 2 CH₃ on its Co atom and 2 Cl fewer, the gap has all but closed in r²SCAN+rVV10, and the methods can differ much over that. HSE06-D3(BJ) is less sure here. Its own record lists a doubt.", "r²SCAN+rVV10": 2.32, "HSE06-D3(BJ)": 1.42, "rev-vdW-DF2": 2.74, "RPBE": 1.39}, {"member": "C₂H₅", "note": "[Co with 2 C₂H₅] → [vacancy] + Co(C₂H₅)₂. In the surface with 2 C₂H₅ on its Co atom and 2 Cl fewer, the gap has all but closed in r²SCAN+rVV10, and the methods can differ much over that. In r²SCAN+rVV10 another spin of Co(C₂H₅)₂ lies within 0.3 eV, which the other methods didn't calculate and may prefer. HSE06-D3(BJ) is less sure here. Its own record lists a doubt.", "r²SCAN+rVV10": 2.41, "HSE06-D3(BJ)": 1.9, "rev-vdW-DF2": 2.4, "RPBE": 0.88}, {"member": "H", "note": "[Co with 2 H] → [vacancy] + CoH₂. With 2 H, 1 H lies under the surface, and no way there was calculated. So that state's energy isn't that of binding on top. By DFT, the surface with 2 H on its Co atom and 2 Cl fewer is metastable by about 0.2 eV. HSE06-D3(BJ), RPBE and rev-vdW-DF2 are less sure here. Its own record lists a doubt.", "r²SCAN+rVV10": 3.24, "HSE06-D3(BJ)": 2.52, "rev-vdW-DF2": 3.65, "RPBE": 2.84}, {"member": "HCOO", "note": "[Co with 2 HCOO] → [vacancy] + Co(HCOO)₂. With 2 HCOO, a form with a ligand on a neighbouring atom may lie lower. HSE06-D3(BJ) and RPBE are less sure here.", "r²SCAN+rVV10": 2.75, "HSE06-D3(BJ)": 2.69, "rev-vdW-DF2": 2.0, "RPBE": 0.43, "ωB97M-V": 2.93}, {"member": "I", "note": "[Co with 2 I] → [vacancy] + CoI₂. HSE06-D3(BJ) is less sure here.", "r²SCAN+rVV10": 2.73, "HSE06-D3(BJ)": 3.07, "rev-vdW-DF2": 2.17, "RPBE": 0.58, "ωB97M-V": 2.99}, {"member": "Me₂amd", "note": "[Co with 2 Me₂amd] → [vacancy] + Co(Me₂amd)₂. In r²SCAN+rVV10 another spin of the surface lies within 0.3 eV, which the other methods didn't calculate and may prefer. In r²SCAN+rVV10 another spin of Co(Me₂amd)₂ lies within 0.3 eV, which the other methods didn't calculate and may prefer. The Co ion's spin changes, on which methods differ much. HSE06-D3(BJ), RPBE and rev-vdW-DF2 are less sure here.", "r²SCAN+rVV10": 2.88, "HSE06-D3(BJ)": 3.17, "rev-vdW-DF2": 1.73, "RPBE": -0.49}, {"member": "NMe₂", "note": "[Co with 2 NMe₂] → [vacancy] + Co(NMe₂)₂. HSE06-D3(BJ), RPBE and rev-vdW-DF2 are less sure here.", "r²SCAN+rVV10": 3.42, "HSE06-D3(BJ)": 3.67, "rev-vdW-DF2": 2.61, "RPBE": 0.69}, {"member": "OCH₃", "note": "[Co with 2 OCH₃] → [vacancy] + Co(OCH₃)₂. HSE06-D3(BJ) is less sure here.", "r²SCAN+rVV10": 3.47, "HSE06-D3(BJ)": 3.64, "rev-vdW-DF2": 2.6, "RPBE": 1.14, "ωB97M-V": 3.96}, {"member": "OH", "note": "[Co with 2 OH] → [vacancy] + Co(OH)₂. With 2 OH, 1 OH lies under the surface, and no way there was calculated. So that state's energy isn't that of binding on top. HSE06-D3(BJ) is less sure here. Its own record lists a doubt.", "r²SCAN+rVV10": 3.67, "HSE06-D3(BJ)": 3.8, "rev-vdW-DF2": 2.71, "RPBE": 1.67, "ωB97M-V": 4.08}, {"member": "acac", "note": "[Co with 2 acac] → [vacancy] + Co(acac)₂. In r²SCAN+rVV10 another spin of Co(acac)₂ lies within 0.3 eV, which the other methods didn't calculate and may prefer. HSE06-D3(BJ), RPBE and rev-vdW-DF2 are less sure here.", "r²SCAN+rVV10": 1.9, "HSE06-D3(BJ)": 1.91, "rev-vdW-DF2": 1.3, "RPBE": -1.2}, {"member": "dmae", "note": "[Co with 2 dmae] → [vacancy] + Co(dmae)₂. With 2 dmae, a form with a ligand on a neighbouring atom may lie lower. The Co ion's spin changes, on which methods differ much. HSE06-D3(BJ) is less sure here.", "r²SCAN+rVV10": 3.34, "HSE06-D3(BJ)": 3.84, "rev-vdW-DF2": 2.16, "RPBE": 0.26, "ωB97M-V": 4.21}, {"member": "hfac", "note": "[Co with 2 hfac] → [vacancy] + Co(hfac)₂. In r²SCAN+rVV10 another spin of Co(hfac)₂ lies within 0.3 eV, which the other methods didn't calculate and may prefer. HSE06-D3(BJ) is less sure here. Its own record lists a doubt.", "r²SCAN+rVV10": 1.63, "HSE06-D3(BJ)": 1.45, "rev-vdW-DF2": 0.85, "RPBE": -1.57, "ωB97M-V": 2.01}], "agreement": {"margin": 0.03, "all methods but RPBE": {"on_each_member's_sign": {"agree": 13, "disagree": 0}, "on_each_pair's_order": {"agree": 42, "disagree": 28, "too_close_to_tell": 8}}, "all methods": {"on_each_member's_sign": {"agree": 10, "disagree": 3}, "on_each_pair's_order": {"agree": 39, "disagree": 33, "too_close_to_tell": 6}}, "HSE06-D3(BJ) against r²SCAN+rVV10": {"on_each_member's_sign": {"agree": 13, "disagree": 0}, "on_each_pair's_order": {"agree": 65, "disagree": 8, "too_close_to_tell": 5}, "mean_difference": -0.0346, "mean_absolute_difference_as_percent_of_the_mean_size": 11.7, "mean_absolute_difference_in_changes_between_members_as_percent_of_their_mean_size": 66.6}, "rev-vdW-DF2 against r²SCAN+rVV10": {"on_each_member's_sign": {"agree": 13, "disagree": 0}, "on_each_pair's_order": {"agree": 52, "disagree": 20, "too_close_to_tell": 6}, "mean_difference": -0.578, "mean_absolute_difference_as_percent_of_the_mean_size": 25.1, "mean_absolute_difference_in_changes_between_members_as_percent_of_their_mean_size": 79.7}, "ωB97M-V against r²SCAN+rVV10": {"on_each_member's_sign": {"agree": 7, "disagree": 0}, "on_each_pair's_order": {"agree": 18, "disagree": 2, "too_close_to_tell": 1}, "mean_difference": 0.404, "mean_absolute_difference_as_percent_of_the_mean_size": 13.9, "mean_absolute_difference_in_changes_between_members_as_percent_of_their_mean_size": 33.2}, "RPBE against r²SCAN+rVV10": {"on_each_member's_sign": {"agree": 10, "disagree": 3}, "on_each_pair's_order": {"agree": 52, "disagree": 25, "too_close_to_tell": 1}, "mean_difference": -2.25, "mean_absolute_difference_as_percent_of_the_mean_size": 79.9, "mean_absolute_difference_in_changes_between_members_as_percent_of_their_mean_size": 141.2}}}, {"quantity": "the energy of the whole removal from this site, in eV", "methods_and_checks": ["A model of a step in thermal atomic layer etching. Materials and reagents are varied systematically, so this pair needn't be a known or workable etch. Each value is the energy of its equation's right side less the left, so a large positive one is a very unfavourable step. What isn't in square brackets is a gas. Each gas is the one written molecule, though some would condense or form dimers, as those of Al and Ga do strongly. Plane-wave PAW DFT, with no zero-point terms. Learned potentials proposed the structures, r²SCAN+rVV10 converged them, and any other method is a single point on those. RPBE has no dispersion term, so can put a state that dispersion binds, as it does a large adsorbed molecule, far too high. This sort missed our check against the temperatures at which chlorosilanes and TiCl₄ begin to etch fluoride powders, which tests only an order. Over 17 cases, the energy of an atom's whole removal from one flat face in r²SCAN+rVV10 put 28 of 38 like pairs (74%) in the measured order, where the mark was 75% and chance gives 50%. Those cases rest on seven slabs, and no other ligand or sort of surface was tested. With two or more ligands on the atom, one search alone can miss a far lower form. "], "members": [{"member": "Br", "note": "[surface] + 2 HBr → [vacancy] + CoBr₂ + 2 HCl. HSE06-D3(BJ) is less sure here.", "r²SCAN+rVV10": 2.58, "HSE06-D3(BJ)": 2.73, "rev-vdW-DF2": 1.85, "RPBE": 0.59, "ωB97M-V": 2.85}, {"member": "CH₃", "note": "[surface] + 2 CH₄ → [vacancy] + Co(CH₃)₂ + 2 HCl. HSE06-D3(BJ) is less sure here. Its own record lists a doubt.", "r²SCAN+rVV10": 6.85, "HSE06-D3(BJ)": 7.02, "rev-vdW-DF2": 5.97, "RPBE": 4.7, "ωB97M-V": 7.1}, {"member": "C₂H₅", "note": "[surface] + 2 C₂H₆ → [vacancy] + Co(C₂H₅)₂ + 2 HCl. In r²SCAN+rVV10 another spin of Co(C₂H₅)₂ lies within 0.3 eV, which the other methods didn't calculate and may prefer. The Co ion's spin changes, on which methods differ much. HSE06-D3(BJ) is less sure here. Its own record lists a doubt.", "r²SCAN+rVV10": 6.64, "HSE06-D3(BJ)": 7.27, "rev-vdW-DF2": 5.34, "RPBE": 4.46, "ωB97M-V": 7.41}, {"member": "H", "note": "[surface] + 2 H₂ → [vacancy] + CoH₂ + 2 HCl. HSE06-D3(BJ), RPBE and rev-vdW-DF2 are less sure here. Its own record lists a doubt.", "r²SCAN+rVV10": 6.22, "HSE06-D3(BJ)": 6.17, "rev-vdW-DF2": 5.38, "RPBE": 3.94, "ωB97M-V": 6.28}, {"member": "HCOO", "note": "[surface] + 2 HCOOH → [vacancy] + Co(HCOO)₂ + 2 HCl. HSE06-D3(BJ) and RPBE are less sure here.", "r²SCAN+rVV10": 3.21, "HSE06-D3(BJ)": 3.44, "rev-vdW-DF2": 2.67, "RPBE": 1.6, "ωB97M-V": 3.4}, {"member": "I", "note": "[surface] + 2 HI → [vacancy] + CoI₂ + 2 HCl. HSE06-D3(BJ) is less sure here.", "r²SCAN+rVV10": 2.46, "HSE06-D3(BJ)": 2.6, "rev-vdW-DF2": 1.71, "RPBE": 0.44, "ωB97M-V": 2.79}, {"member": "Me₂amd", "note": "[surface] + 2 H(Me₂amd) → [vacancy] + Co(Me₂amd)₂ + 2 HCl. In r²SCAN+rVV10 another spin of Co(Me₂amd)₂ lies within 0.3 eV, which the other methods didn't calculate and may prefer. The Co ion's spin changes, on which methods differ much. HSE06-D3(BJ), RPBE and rev-vdW-DF2 are less sure here.", "r²SCAN+rVV10": 3.46, "HSE06-D3(BJ)": 3.98, "rev-vdW-DF2": 2.2, "RPBE": 1.56, "ωB97M-V": 4.07}, {"member": "NMe₂", "note": "[surface] + 2 HNMe₂ → [vacancy] + Co(NMe₂)₂ + 2 HCl. HSE06-D3(BJ), RPBE and rev-vdW-DF2 are less sure here.", "r²SCAN+rVV10": 4.88, "HSE06-D3(BJ)": 5.39, "rev-vdW-DF2": 3.78, "RPBE": 2.8, "ωB97M-V": 5.53}, {"member": "OCH₃", "note": "[surface] + 2 CH₃OH → [vacancy] + Co(OCH₃)₂ + 2 HCl. HSE06-D3(BJ) is less sure here.", "r²SCAN+rVV10": 4.29, "HSE06-D3(BJ)": 4.7, "rev-vdW-DF2": 3.33, "RPBE": 2.27, "ωB97M-V": 4.76}, {"member": "OH", "note": "[surface] + 2 H₂O → [vacancy] + Co(OH)₂ + 2 HCl. HSE06-D3(BJ) is less sure here. Its own record lists a doubt.", "r²SCAN+rVV10": 4.5, "HSE06-D3(BJ)": 4.83, "rev-vdW-DF2": 3.63, "RPBE": 2.46, "ωB97M-V": 4.84}, {"member": "acac", "note": "[surface] + 2 Hacac → [vacancy] + Co(acac)₂ + 2 HCl. In r²SCAN+rVV10 another spin of Co(acac)₂ lies within 0.3 eV, which the other methods didn't calculate and may prefer. HSE06-D3(BJ), RPBE and rev-vdW-DF2 are less sure here.", "r²SCAN+rVV10": 2.27, "HSE06-D3(BJ)": 2.57, "rev-vdW-DF2": 1.77, "RPBE": 0.81, "ωB97M-V": 2.56}, {"member": "dmae", "note": "[surface] + 2 Hdmae → [vacancy] + Co(dmae)₂ + 2 HCl. The Co ion's spin changes, on which methods differ much. HSE06-D3(BJ) is less sure here.", "r²SCAN+rVV10": 2.49, "HSE06-D3(BJ)": 3.32, "rev-vdW-DF2": 1.47, "RPBE": 1.24, "ωB97M-V": 3.16}, {"member": "hfac", "note": "[surface] + 2 Hhfac → [vacancy] + Co(hfac)₂ + 2 HCl. In r²SCAN+rVV10 another spin of Co(hfac)₂ lies within 0.3 eV, which the other methods didn't calculate and may prefer. HSE06-D3(BJ) is less sure here. Its own record lists a doubt.", "r²SCAN+rVV10": 2.0, "HSE06-D3(BJ)": 2.33, "rev-vdW-DF2": 1.51, "RPBE": 0.58, "ωB97M-V": 2.37}], "agreement": {"margin": 0.03, "all methods but RPBE": {"on_each_member's_sign": {"agree": 13, "disagree": 0}, "on_each_pair's_order": {"agree": 70, "disagree": 8}}, "all methods": {"on_each_member's_sign": {"agree": 13, "disagree": 0}, "on_each_pair's_order": {"agree": 67, "disagree": 10, "too_close_to_tell": 1}}, "HSE06-D3(BJ) against r²SCAN+rVV10": {"on_each_member's_sign": {"agree": 13, "disagree": 0}, "on_each_pair's_order": {"agree": 74, "disagree": 2, "too_close_to_tell": 2}, "mean_difference": 0.346, "mean_absolute_difference_as_percent_of_the_mean_size": 8.9, "mean_absolute_difference_in_changes_between_members_as_percent_of_their_mean_size": 13.6}, "rev-vdW-DF2 against r²SCAN+rVV10": {"on_each_member's_sign": {"agree": 13, "disagree": 0}, "on_each_pair's_order": {"agree": 72, "disagree": 5, "too_close_to_tell": 1}, "mean_difference": -0.865, "mean_absolute_difference_as_percent_of_the_mean_size": 21.7, "mean_absolute_difference_in_changes_between_members_as_percent_of_their_mean_size": 15.7}, "ωB97M-V against r²SCAN+rVV10": {"on_each_member's_sign": {"agree": 13, "disagree": 0}, "on_each_pair's_order": {"agree": 75, "disagree": 2, "too_close_to_tell": 1}, "mean_difference": 0.405, "mean_absolute_difference_as_percent_of_the_mean_size": 10.2, "mean_absolute_difference_in_changes_between_members_as_percent_of_their_mean_size": 12.4}, "RPBE against r²SCAN+rVV10": {"on_each_member's_sign": {"agree": 13, "disagree": 0}, "on_each_pair's_order": {"agree": 71, "disagree": 5, "too_close_to_tell": 2}, "mean_difference": -1.88, "mean_absolute_difference_as_percent_of_the_mean_size": 47.1, "mean_absolute_difference_in_changes_between_members_as_percent_of_their_mean_size": 18.5}}}, {"quantity": "the energy of the whole removal from the bulk crystal, in eV", "methods_and_checks": ["A model of a step in thermal atomic layer etching. Materials and reagents are varied systematically, so this pair needn't be a known or workable etch. Each value is the energy of its equation's right side less the left, so a large positive one is a very unfavourable step. What isn't in square brackets is a gas. Each gas is the one written molecule, though some would condense or form dimers, as those of Al and Ga do strongly. Plane-wave PAW DFT, with no zero-point terms. Learned potentials proposed the structures, r²SCAN+rVV10 converged them, and any other method is a single point on those. RPBE has no dispersion term, so can put a state that dispersion binds, as it does a large adsorbed molecule, far too high. This sort missed our check against the temperatures at which chlorosilanes and TiCl₄ begin to etch fluoride powders, which tests only an order. Over 17 cases, the energy of an atom's whole removal from one flat face in r²SCAN+rVV10 put 28 of 38 like pairs (74%) in the measured order, where the mark was 75% and chance gives 50%. Those cases rest on seven slabs, and no other ligand or sort of surface was tested. With two or more ligands on the atom, one search alone can miss a far lower form. "], "members": [{"member": "Br", "note": "[Co's share of the crystal] + 2 HBr → CoBr₂ + 2 HCl.", "r²SCAN+rVV10": 2.03, "HSE06-D3(BJ)": 2.06, "rev-vdW-DF2": 1.62, "RPBE": 0.48, "ωB97M-V": 2.12}, {"member": "CH₃", "note": "[Co's share of the crystal] + 2 CH₄ → Co(CH₃)₂ + 2 HCl. Its own record lists a doubt.", "r²SCAN+rVV10": 6.31, "HSE06-D3(BJ)": 6.35, "rev-vdW-DF2": 5.74, "RPBE": 4.6, "ωB97M-V": 6.37}, {"member": "C₂H₅", "note": "[Co's share of the crystal] + 2 C₂H₆ → Co(C₂H₅)₂ + 2 HCl. In r²SCAN+rVV10 another spin of Co(C₂H₅)₂ lies within 0.3 eV, which the other methods didn't calculate and may prefer. The Co ion's spin changes, on which methods differ much. Its own record lists a doubt.", "r²SCAN+rVV10": 6.1, "HSE06-D3(BJ)": 6.59, "rev-vdW-DF2": 5.11, "RPBE": 4.36, "ωB97M-V": 6.68}, {"member": "H", "note": "[Co's share of the crystal] + 2 H₂ → CoH₂ + 2 HCl. Its own record lists a doubt.", "r²SCAN+rVV10": 5.67, "HSE06-D3(BJ)": 5.49, "rev-vdW-DF2": 5.15, "RPBE": 3.83, "ωB97M-V": 5.55}, {"member": "HCOO", "note": "[Co's share of the crystal] + 2 HCOOH → Co(HCOO)₂ + 2 HCl. RPBE is less sure here.", "r²SCAN+rVV10": 2.67, "HSE06-D3(BJ)": 2.76, "rev-vdW-DF2": 2.44, "RPBE": 1.49, "ωB97M-V": 2.67}, {"member": "I", "note": "[Co's share of the crystal] + 2 HI → CoI₂ + 2 HCl.", "r²SCAN+rVV10": 1.91, "HSE06-D3(BJ)": 1.93, "rev-vdW-DF2": 1.48, "RPBE": 0.33, "ωB97M-V": 2.06}, {"member": "Me₂amd", "note": "[Co's share of the crystal] + 2 H(Me₂amd) → Co(Me₂amd)₂ + 2 HCl. In r²SCAN+rVV10 another spin of Co(Me₂amd)₂ lies within 0.3 eV, which the other methods didn't calculate and may prefer. The Co ion's spin changes, on which methods differ much.", "r²SCAN+rVV10": 2.92, "HSE06-D3(BJ)": 3.3, "rev-vdW-DF2": 1.96, "RPBE": 1.45, "ωB97M-V": 3.34}, {"member": "NMe₂", "note": "[Co's share of the crystal] + 2 HNMe₂ → Co(NMe₂)₂ + 2 HCl.", "r²SCAN+rVV10": 4.33, "HSE06-D3(BJ)": 4.72, "rev-vdW-DF2": 3.54, "RPBE": 2.69, "ωB97M-V": 4.8}, {"member": "OCH₃", "note": "[Co's share of the crystal] + 2 CH₃OH → Co(OCH₃)₂ + 2 HCl.", "r²SCAN+rVV10": 3.74, "HSE06-D3(BJ)": 4.02, "rev-vdW-DF2": 3.1, "RPBE": 2.16, "ωB97M-V": 4.03}, {"member": "OH", "note": "[Co's share of the crystal] + 2 H₂O → Co(OH)₂ + 2 HCl. Its own record lists a doubt.", "r²SCAN+rVV10": 3.96, "HSE06-D3(BJ)": 4.15, "rev-vdW-DF2": 3.4, "RPBE": 2.35, "ωB97M-V": 4.11}, {"member": "acac", "note": "[Co's share of the crystal] + 2 Hacac → Co(acac)₂ + 2 HCl. In r²SCAN+rVV10 another spin of Co(acac)₂ lies within 0.3 eV, which the other methods didn't calculate and may prefer.", "r²SCAN+rVV10": 1.73, "HSE06-D3(BJ)": 1.9, "rev-vdW-DF2": 1.54, "RPBE": 0.7, "ωB97M-V": 1.83}, {"member": "dmae", "note": "[Co's share of the crystal] + 2 Hdmae → Co(dmae)₂ + 2 HCl. The Co ion's spin changes, on which methods differ much.", "r²SCAN+rVV10": 1.94, "HSE06-D3(BJ)": 2.65, "rev-vdW-DF2": 1.24, "RPBE": 1.13, "ωB97M-V": 2.43}, {"member": "hfac", "note": "[Co's share of the crystal] + 2 Hhfac → Co(hfac)₂ + 2 HCl. In r²SCAN+rVV10 another spin of Co(hfac)₂ lies within 0.3 eV, which the other methods didn't calculate and may prefer. Its own record lists a doubt.", "r²SCAN+rVV10": 1.45, "HSE06-D3(BJ)": 1.66, "rev-vdW-DF2": 1.28, "RPBE": 0.47, "ωB97M-V": 1.64}], "agreement": {"margin": 0.03, "all methods but RPBE": {"on_each_member's_sign": {"agree": 13, "disagree": 0}, "on_each_pair's_order": {"agree": 70, "disagree": 8}}, "all methods": {"on_each_member's_sign": {"agree": 13, "disagree": 0}, "on_each_pair's_order": {"agree": 67, "disagree": 10, "too_close_to_tell": 1}}, "HSE06-D3(BJ) against r²SCAN+rVV10": {"on_each_member's_sign": {"agree": 13, "disagree": 0}, "on_each_pair's_order": {"agree": 74, "disagree": 2, "too_close_to_tell": 2}, "mean_difference": 0.217, "mean_absolute_difference_as_percent_of_the_mean_size": 7.1, "mean_absolute_difference_in_changes_between_members_as_percent_of_their_mean_size": 13.5}, "rev-vdW-DF2 against r²SCAN+rVV10": {"on_each_member's_sign": {"agree": 13, "disagree": 0}, "on_each_pair's_order": {"agree": 72, "disagree": 5, "too_close_to_tell": 1}, "mean_difference": -0.551, "mean_absolute_difference_as_percent_of_the_mean_size": 16.0, "mean_absolute_difference_in_changes_between_members_as_percent_of_their_mean_size": 15.8}, "ωB97M-V against r²SCAN+rVV10": {"on_each_member's_sign": {"agree": 13, "disagree": 0}, "on_each_pair's_order": {"agree": 75, "disagree": 2, "too_close_to_tell": 1}, "mean_difference": 0.221, "mean_absolute_difference_as_percent_of_the_mean_size": 6.9, "mean_absolute_difference_in_changes_between_members_as_percent_of_their_mean_size": 12.4}, "RPBE against r²SCAN+rVV10": {"on_each_member's_sign": {"agree": 13, "disagree": 0}, "on_each_pair's_order": {"agree": 71, "disagree": 5, "too_close_to_tell": 2}, "mean_difference": -1.44, "mean_absolute_difference_as_percent_of_the_mean_size": 41.8, "mean_absolute_difference_in_changes_between_members_as_percent_of_their_mean_size": 18.4}}}]}